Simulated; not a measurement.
{"material": "Hf0.5Zr0.5O2 with Sc on 6.25% of the cation sites and compensating vacancies on 1.56% of the O sites, as a (001) film at 0% biaxial strain", "series": ["Hf0.5Zr0.5O2 with 2 X on cation sites and 1 anion vacancy, in a cell of 32 formula units, as a (001) film at 0% strain: the element X changes", "Fluorite oxides with 2 Sc on cation sites and 1 anion vacancy, in a cell of 32 formula units, as a (001) film at 0% strain: the host changes", "Hf0.5Zr0.5O2 with 2n Sc on cation sites and n anion vacancies, in a cell of 32 formula units, as a (001) film at 0% strain: the number n changes", "Hf0.5Zr0.5O2 with 2 Sc on cation sites and 1 anion vacancy, in a cell of 32 formula units, as a (001) film: the strain changes"], "method": "Plane-wave PAW DFT in our DFT code, with static nuclei, in a neutral periodic cell of 32 formula units, Hf15Zr15Sc2O63. Structures were searched with the learned potential PET-MAD, which also proposed the steps, and relaxed on r²SCAN+rVV10's forces at the k-point (¼, ¼, ¼). Values in r²SCAN, PBEsol and LDA are each relaxed again in that functional, on its own lattice, and HSE06's are single points on the r²SCAN+rVV10 structures. Energies, gaps and charges are taken on four k-points that include Γ, after a search for lower electronic states, which also tries spin in the main method, and in the others if the gap is narrow. A gap is between the last filled and the first empty level there, a defect's included. The smooth cutoff is centred at 570 eV, or 510 eV in HSE06. The film is a bulk cell with no surfaces, whose plane is held at this strain from the same composition's stress-free polar phase (positive is tensile). It can stretch and shear out of that plane. The polar phase's long axis is a, its polar and spacer layers alternate along b, and its polar axis is c. Space groups are those of the pure oxides. The starting state was tested for a plateau by relaxing its atoms further, towards 0.001 eV/Å, and then its cell if they moved, and any fall of over 0.5 meV per formula unit was kept. The reversed states and any minimum on a route weren't tested so. The cations are in one fixed quasi-random arrangement. VASP 6.6.1 repeated the r²SCAN+rVV10 points at (¼, ¼, ¼) and 600 eV. Coordinations are Hoppe's effective ones, with their weighted bond lengths. The dopants' and vacancies' sites aren't searched again in the reversed state, so it can differ in energy. Uniform reversal is a climbing elastic band on which the rows of anions along c are held in step, as is the ions' net shift along a and b. The atoms are otherwise free. A barrier is its top over the starting state. That top wasn't tested for a second unstable direction, so a lower way may lie beside it. The polarisation is half the charge that a reversal moves along c, by Berry phases. Those phases, and the images' and the reversed state's energies, are at (¼, ¼, ¼). The steepest slope is the field along c at which the band's own path would run downhill throughout. Nothing is relaxed in a field, so it only estimates the intrinsic coercive field. Real films switch by nuclei and moving walls, at lower fields. The free path holds no atoms, and its barrier depends on the cell's size. It was searched with PET-MAD, on which its way between the saddles rests. The other methods have only the saddle that is highest in the main one.", "known_errors": ["The checks against measurements give mean differences, for r²SCAN+rVV10 unless another method is named. Our marks were set beforehand. A value's is in brackets, and changes between compositions or stresses have to be within 50% of their size, with 80% going the right way.", "The polarisation by the tetragonal route, against spontaneous ones inferred from Y-doped HfO2 films: 12% off on 3 values (mark 20%). This met our marks.", "That polarisation, against √3 times the remanent one of (111) HfO2 films with Ce, Y or Zr: 2.1 times as large on 5 values (mark 20%); the changes are 46% off; 2 of 2 go the right way. This missed our marks. A remanent value counts only the part of a film that is polar and switches.", "The steepest slope of a uniform reversal's energy against its polarisation, on the route where it's least, against the coercive fields along c of (111) HfO2 films with Ce, Y or Zr: 7.7 times as large on 5 values (mark 50%). This missed our marks. Films switch by nuclei and moving walls.", "Barriers have no measured values. Other dopants weren't checked, nor the effects of vacancies or strain.", "VASP's r²SCAN+rVV10 differs by 4% on 22 barriers (of 74 meV per formula unit on average).", "In undoped crystals, on 24 barriers (of 106 meV per formula unit on average), the differences from the RPA are 5% for r²SCAN+rVV10, 7% for r²SCAN, 5% for PBEsol, 9% for LDA and 12% for HSE06.", "The free path is searched twice, the second time harder, and the lower sound one is kept. ", "Our DFT code warns that the Berry phases' mesh is coarse, but 2×2×4 k-points changed 15 polarisations by 0.3% at most.", "Another quasi-random arrangement of the dopants changed 48 uniform barriers by 11% on average, and 37 meV per formula unit at most."], "doubts": ["Some of these results are doubtful; see the notes after them."], "starting_state": {"r²SCAN+rVV10": {"a_b_c_A": [5.241, 5.04, 5.074], "angles_deg": [89.8, 89.8, 90.0], "volume_per_cation_site_A3": 33.51, "by_element": {"Sc": {"coordination": 6.2, "bond_A": 2.137, "bader_charge_e": 2.12}, "Hf": {"coordination": 6.7, "bond_A": 2.129, "bader_charge_e": 2.73}, "Zr": {"coordination": 6.7, "bond_A": 2.142, "bader_charge_e": 2.69}, "O": {"coordination": 3.4, "bond_A": 2.134, "bader_charge_e": -1.36}}, "mean_anion_shifts_from_fluorite_A": {"tetragonal_along_a": 0.341, "polar_along_c": 0.272, "antipolar_along_c": 0.269}, "mean_stress_in_the_plane_GPa": 0.0}, "gap_eV": {"r²SCAN+rVV10": 3.88, "HSE06": 5.03}}, "uniform_reversal": {"by the tetragonal structure": {"motion": "The threefold oxygens go back through their fluorite sites, and the same layers end polar.", "barrier_meV_per_formula_unit": {"r²SCAN+rVV10": 48.9, "r²SCAN": 50.5, "PBEsol": 47.3, "LDA": 44.4, "HSE06": 47.3, "r²SCAN+rVV10 in VASP": 50.2}, "polarisation_uC_per_cm2": {"r²SCAN+rVV10": 50.1, "r²SCAN": 48.4, "PBEsol": 50.7, "LDA": 52.6}, "steepest_slope_as_a_field_there_and_back_MV_per_cm": {"r²SCAN+rVV10": [11.7, 10.8], "r²SCAN": [12.4, 10.8], "PBEsol": [11.6, 10.5], "LDA": [11.0, 10.6]}, "reversed_state's_energy_meV_per_formula_unit": {"r²SCAN+rVV10": 6.3, "r²SCAN": 6.5, "PBEsol": 5.8, "LDA": 5.7}, "r²SCAN+rVV10": {"tetragonal_minimum": "yes", "anions'_mean_travel_against_the_cations_A": 0.543, "effective_charge_of_an_anion_over_that_travel_e": -1.96, "images": {"charge_switched_uC_per_cm2": [0.0, 6.4, 13.3, 21.4, 31.2, 38.8, 48.3, 59.3, 69.5, 78.7, 86.7, 93.6, 100.1], "energy_meV_per_formula_unit": [0.0, 6.8, 22.7, 39.8, 47.1, 44.5, 41.3, 44.9, 48.7, 42.9, 28.1, 13.0, 6.3], "largest_force_left_eV_per_A": 0.05}}, "top": {"r²SCAN+rVV10": {"a_b_c_A": [5.241, 5.04, 5.075], "angles_deg": [90.5, 90.6, 90.0], "volume_per_cation_site_A3": 33.51, "by_element": {"Sc": {"coordination": 6.0, "bond_A": 2.13, "bader_charge_e": 2.12}, "Hf": {"coordination": 6.4, "bond_A": 2.124, "bader_charge_e": 2.73}, "Zr": {"coordination": 6.3, "bond_A": 2.136, "bader_charge_e": 2.69}, "O": {"coordination": 3.2, "bond_A": 2.13, "bader_charge_e": -1.36}}, "mean_anion_shifts_from_fluorite_A": {"tetragonal_along_a": 0.288, "polar_along_c": -0.099, "antipolar_along_c": -0.082}, "mean_stress_in_the_plane_GPa": 0.2}, "gap_eV": {"r²SCAN+rVV10": 4.35, "HSE06": 5.5}}}, "with the layers changing roles": {"motion": "The spacer layers turn polar as the polar ones turn into spacers. Halfway is the Pbcn structure, or the tetragonal one where the antipolar shift vanishes.", "barrier_meV_per_formula_unit": {"r²SCAN+rVV10": 54.1, "LDA": 50.5, "HSE06": 50.8, "r²SCAN+rVV10 in VASP": 56.1}, "polarisation_uC_per_cm2": {"r²SCAN+rVV10": 49.8, "r²SCAN": 48.0, "PBEsol": 50.4, "LDA": 52.5}, "steepest_slope_as_a_field_there_and_back_MV_per_cm": {"r²SCAN+rVV10": [11.7, 10.8], "LDA": [11.1, 10.2]}, "reversed_state's_energy_meV_per_formula_unit": {"r²SCAN+rVV10": 12.6, "r²SCAN": 12.1, "PBEsol": 13.2, "LDA": 14.4}, "no_field": "In r²SCAN and PBEsol the band takes another way, or is too irregular for one.", "antipolar_shift_near_halfway_A": {"r²SCAN+rVV10": 0.01, "r²SCAN": 0.1, "PBEsol": 0.09, "LDA": 0.01}, "r²SCAN+rVV10": {"anions'_mean_travel_against_the_cations_A": 0.54, "effective_charge_of_an_anion_over_that_travel_e": -1.96, "images": {"charge_switched_uC_per_cm2": [0.0, 9.1, 19.5, 32.0, 37.9, 44.1, 51.7, 56.6, 63.1, 69.6, 81.3, 90.9, 99.6], "energy_meV_per_formula_unit": [0.0, 12.5, 36.7, 47.9, 46.5, 43.9, 43.4, 46.7, 51.6, 54.0, 44.6, 23.9, 12.6], "largest_force_left_eV_per_A": 0.03}}, "top": {"r²SCAN+rVV10": {"a_b_c_A": [5.241, 5.04, 5.08], "angles_deg": [90.3, 91.6, 90.0], "volume_per_cation_site_A3": 33.53, "by_element": {"Sc": {"coordination": 5.9, "bond_A": 2.122, "bader_charge_e": 2.12}, "Hf": {"coordination": 6.2, "bond_A": 2.117, "bader_charge_e": 2.73}, "Zr": {"coordination": 6.4, "bond_A": 2.138, "bader_charge_e": 2.69}, "O": {"coordination": 3.2, "bond_A": 2.128, "bader_charge_e": -1.36}}, "mean_anion_shifts_from_fluorite_A": {"tetragonal_along_a": 0.292, "polar_along_c": -0.099, "antipolar_along_c": 0.097}, "mean_stress_in_the_plane_GPa": -0.5}, "gap_eV": {"r²SCAN+rVV10": 4.3, "HSE06": 5.44}}}, "across the cation planes": {"motion": "The threefold oxygens go on through a plane of cations, by the Pbcm structure. That moves charge the opposite way to the other two routes.", "barrier_meV_per_formula_unit": {"r²SCAN+rVV10": 151.7, "r²SCAN": 162.4, "PBEsol": 152.5, "LDA": 150.2, "HSE06": 179.6, "r²SCAN+rVV10 in VASP": 153.7}, "polarisation_uC_per_cm2": {"r²SCAN+rVV10": 66.9, "r²SCAN": 67.9, "PBEsol": 66.6, "LDA": 66.6}, "steepest_slope_as_a_field_there_and_back_MV_per_cm": {"r²SCAN+rVV10": [17.1, 16.7], "r²SCAN": [17.7, 17.5], "PBEsol": [17.3, 16.9], "LDA": [18.2, 17.7]}, "reversed_state's_energy_meV_per_formula_unit": {"r²SCAN+rVV10": 2.5, "r²SCAN": 2.5, "PBEsol": 2.2, "LDA": 2.2}, "r²SCAN+rVV10": {"anions'_mean_travel_against_the_cations_A": 0.703, "effective_charge_of_an_anion_over_that_travel_e": -2.02, "images": {"charge_switched_uC_per_cm2": [0.0, 7.9, 18.6, 32.2, 49.0, 67.7, 85.3, 101.4, 115.1, 125.8, 133.8], "energy_meV_per_formula_unit": [0.0, 9.0, 41.4, 88.6, 132.3, 151.7, 133.6, 89.5, 42.0, 11.5, 2.5], "largest_force_left_eV_per_A": 0.05}}, "top": {"r²SCAN+rVV10": {"a_b_c_A": [5.241, 5.04, 4.973], "angles_deg": [90.2, 90.0, 90.0], "volume_per_cation_site_A3": 32.84, "by_element": {"Sc": {"coordination": 5.4, "bond_A": 2.087, "bader_charge_e": 2.1}, "Hf": {"coordination": 6.2, "bond_A": 2.112, "bader_charge_e": 2.71}, "Zr": {"coordination": 6.1, "bond_A": 2.129, "bader_charge_e": 2.67}, "O": {"coordination": 3.1, "bond_A": 2.107, "bader_charge_e": -1.35}}, "mean_anion_shifts_from_fluorite_A": {"tetragonal_along_a": 0.351, "polar_along_c": 0.616, "antipolar_along_c": 0.616}, "mean_stress_in_the_plane_GPa": 0.3}, "gap_eV": {"r²SCAN+rVV10": 3.85, "HSE06": 4.93}}}}, "easiest_uniform_route": {"r²SCAN+rVV10": "by the tetragonal structure", "LDA": "by the tetragonal structure", "HSE06": "by the tetragonal structure", "r²SCAN+rVV10 in VASP": "by the tetragonal structure"}, "lowest_free_path_found": {"search": "PET-MAD relaxed 14 paths, towards 3 reversed states. The one that was kept, by its r²SCAN+rVV10 top, began as the route across the cation planes, taken by single rows of oxygen. It has 6 high summits in PET-MAD, of which r²SCAN+rVV10 refined 1.", "barrier_meV_per_formula_unit": {"r²SCAN+rVV10": 32.9, "r²SCAN": 32.5, "PBEsol": 29.9, "LDA": 32.6, "HSE06": 34.3, "r²SCAN+rVV10 in VASP": 33.1}, "PET-MAD": {"deepest_well_on_the_way_under_both_polar_states_meV_per_formula_unit": 46}, "r²SCAN+rVV10": {"barrier_eV_per_cell": 1.05, "barrier_over_the_lowest_uniform_one": 0.67, "rows_of_oxygen_at_the_top": {"under a fifth of the way": 0, "on their way": 3, "over four fifths of the way": 5}}, "top": {"r²SCAN+rVV10": {"a_b_c_A": [5.241, 5.04, 5.092], "angles_deg": [92.8, 90.1, 90.0], "volume_per_cation_site_A3": 33.58, "by_element": {"Sc": {"coordination": 6.3, "bond_A": 2.139, "bader_charge_e": 2.12}, "Hf": {"coordination": 6.6, "bond_A": 2.123, "bader_charge_e": 2.72}, "Zr": {"coordination": 6.6, "bond_A": 2.142, "bader_charge_e": 2.69}, "O": {"coordination": 3.4, "bond_A": 2.13, "bader_charge_e": -1.35}}, "mean_anion_shifts_from_fluorite_A": {"tetragonal_along_a": 0.283, "polar_along_c": 0.862, "antipolar_along_c": 0.86}, "mean_stress_in_the_plane_GPa": 0.3}, "gap_eV": {"r²SCAN+rVV10": 4.11, "HSE06": 5.28}}}, "changes": {"from": "Hf0.5Zr0.5O2 with Sc on 6.25% of the cation sites and compensating vacancies on 1.56% of the O sites, stress-free", "the barrier to uniform reversal by the tetragonal structure, in meV per formula unit": {"r²SCAN+rVV10": 1.9, "r²SCAN": 2.7, "PBEsol": 2.4, "LDA": 3.3, "HSE06": 1.9, "methods_agree_on_the_sign": "too close to tell"}, "the barrier to uniform reversal with the layers changing roles, in meV per formula unit": "Not compared, as the two cases' bands pass by different structures halfway.", "the barrier to uniform reversal across the cation planes, in meV per formula unit": {"r²SCAN+rVV10": 2.4, "r²SCAN": 2.5, "PBEsol": 2.3, "LDA": 2.2, "HSE06": 1.9, "methods_agree_on_the_sign": "too close to tell"}, "the barrier on the lowest free path found, in meV per formula unit": {"r²SCAN+rVV10": -11.3, "r²SCAN": -12.6, "PBEsol": -12.1, "LDA": -5.2, "HSE06": -8.7, "methods_agree_on_the_sign": "yes", "note": "The two paths lead to different reversed states, by different routes, which the methods can rank differently. The two paths differ in kind, as only one has its rows in step at its top."}, "the polarisation that reverses by the tetragonal structure, in μC/cm²": {"r²SCAN+rVV10": 0.0, "r²SCAN": 0.0, "PBEsol": 0.0, "LDA": 0.0, "methods_agree_on_the_sign": "too close to tell"}, "the polarisation that reverses across the cation planes, in μC/cm²": {"r²SCAN+rVV10": 0.1, "r²SCAN": 0.0, "PBEsol": 0.0, "LDA": 0.0, "methods_agree_on_the_sign": "too close to tell"}}, "r²SCAN+rVV10_structure_at_the_top_by_the_tetragonal_structure": {"cell_A": [[10.482, 0.0, 0.0], [0.0, 10.08, 0.0], [-0.111, -0.084, 10.149]], "fractional_positions": {"Sc": "0.9906 0.0066 0.0312; 0.2481 0.5154 0.2877", "Hf": "0.9943 0.0062 0.5253; 0.0025 0.2505 0.7765; 0.9948 0.5017 0.5218; 0.0099 0.7537 0.2689; 0.2379 0.2480 0.5247; 0.2392 0.7430 0.5259; 0.5103 0.2443 0.2817; 0.5002 0.2515 0.7751; 0.5101 0.5109 0.0134; 0.4939 0.5024 0.5187; 0.5048 0.7440 0.2722; 0.7609 0.0053 0.7759; 0.7374 0.2462 0.0284; 0.7424 0.2440 0.5300; 0.7445 0.7550 0.0248", "Zr": "0.0104 0.2512 0.2700; 0.9964 0.5068 0.0286; 0.0047 0.7524 0.7782; 0.2548 0.0029 0.2737; 0.2528 0.9945 0.7676; 0.2340 0.2320 0.0098; 0.2551 0.5029 0.7758; 0.2441 0.7451 0.0260; 0.4943 0.0045 0.0229; 0.4934 0.0034 0.5255; 0.5049 0.7527 0.7664; 0.7594 0.0025 0.2771; 0.7557 0.5016 0.2751; 0.7599 0.5078 0.7737; 0.7480 0.7475 0.5229", "O": "0.1427 0.1195 0.1476; 0.1024 0.1199 0.3958; 0.1446 0.1163 0.6442; 0.1013 0.1179 0.8968; 0.1116 0.3694 0.1306; 0.1573 0.3694 0.3883; 0.0857 0.3599 0.6292; 0.1569 0.3594 0.8740; 0.1454 0.6237 0.1500; 0.1016 0.6241 0.3994; 0.1470 0.6139 0.6465; 0.1049 0.6155 0.8974; 0.0951 0.8677 0.1320; 0.1643 0.8656 0.3830; 0.0929 0.8650 0.6315; 0.1644 0.8553 0.8767; 0.3907 0.1524 0.1426; 0.3539 0.1367 0.3988; 0.3953 0.1283 0.6503; 0.3500 0.1213 0.8935; 0.4079 0.3928 0.3653; 0.3420 0.3796 0.6371; 0.3999 0.3734 0.9095; 0.3973 0.6084 0.1496; 0.3560 0.6417 0.4015; 0.3968 0.6246 0.6487; 0.3587 0.6269 0.8992; 0.3434 0.8875 0.1295; 0.4168 0.8946 0.3718; 0.3461 0.8784 0.6290; 0.4108 0.8838 0.8797; 0.6421 0.1176 0.1521; 0.6067 0.1156 0.4033; 0.6449 0.1217 0.6553; 0.5972 0.1319 0.9038; 0.5793 0.3649 0.1346; 0.6607 0.3598 0.3835; 0.5857 0.3627 0.6312; 0.6542 0.3786 0.8885; 0.6503 0.6190 0.1411; 0.6016 0.6128 0.3911; 0.6470 0.6171 0.6405; 0.6083 0.6303 0.8915; 0.5876 0.8599 0.1287; 0.6624 0.8568 0.3759; 0.5954 0.8661 0.6306; 0.6592 0.8785 0.8875; 0.8896 0.1388 0.1479; 0.8540 0.1321 0.4015; 0.8956 0.1334 0.6468; 0.8466 0.1466 0.8926; 0.8418 0.3890 0.1270; 0.9105 0.3881 0.3763; 0.8384 0.3881 0.6290; 0.9125 0.3968 0.8771; 0.8974 0.6345 0.1488; 0.8528 0.6294 0.3982; 0.8992 0.6321 0.6473; 0.8549 0.6410 0.8980; 0.8435 0.8868 0.1347; 0.9129 0.8862 0.3830; 0.8430 0.8894 0.6309; 0.9108 0.8955 0.8788"}}, "notes_on_the_results": {"doubts": ["In r²SCAN the band with the layers changing roles settled on another way than in r²SCAN+rVV10, so its top (48.9 meV per formula unit) isn't counted as this route's barrier.", "In PBEsol the band with the layers changing roles settled on another way than in r²SCAN+rVV10, so its top (46.7 meV per formula unit) isn't counted as this route's barrier.", "In PET-MAD the free path passes through a structure 46 meV per formula unit below both polar states. The barrier that is given counts from the start, and the climb out of that structure is larger."]}, "run_times": ["tighter r²SCAN+rVV10 relaxations of the phases in our DFT code, 6 runs (95 atoms): 56 to 127 s each on 8 vCPUs (AMD EPYC, Intel Xeon).", "one route's r²SCAN+rVV10 relaxations and elastic bands in our DFT code, with starts and steps from PET-MAD, 3 runs (95 atoms): 896 to 1,184 s each on 8 vCPUs (AMD EPYC, Intel Xeon).", "a search for paths with PET-MAD, and its r²SCAN+rVV10 saddles in our DFT code, 2 runs (95 atoms): 1,001 to 2,070 s each on 16 vCPUs (AMD EPYC, Intel Xeon).", "r²SCAN+rVV10 single points in our DFT code, with a search for lower electronic states and Bader charges (95 atoms): 1,383 s on 8 vCPUs (AMD EPYC).", "the phases, bands and saddle relaxed again in r²SCAN, in our DFT code, with steps from PET-MAD (95 atoms): 5,197 s on 8 vCPUs (Intel Xeon).", "tighter r²SCAN relaxations of the phases in our DFT code (95 atoms): 1,154 s on 8 vCPUs (Intel Xeon).", "r²SCAN single points in our DFT code, with a search for lower electronic states (95 atoms): 720 s on 8 vCPUs (AMD EPYC).", "the phases, bands and saddle relaxed again in PBEsol, in our DFT code, with steps from PET-MAD (95 atoms): 2,233 s on 8 vCPUs (AMD EPYC).", "tighter PBEsol relaxations of the phases in our DFT code (95 atoms): 1,351 s on 8 vCPUs (Intel Xeon).", "PBEsol single points in our DFT code, with a search for lower electronic states (95 atoms): 173 s on 8 vCPUs (AMD EPYC).", "the phases, bands and saddle relaxed again in LDA, in our DFT code, with steps from PET-MAD (95 atoms): 1,137 s on 8 vCPUs (AMD EPYC).", "tighter LDA relaxations of the phases in our DFT code (95 atoms): 258 s on 8 vCPUs (Intel Xeon).", "LDA single points in our DFT code, with a search for lower electronic states (95 atoms): 134 s on 8 vCPUs (AMD EPYC).", "HSE06 single points in our DFT code, with a search for lower electronic states (95 atoms): 4,578 s on 16 vCPUs (Intel Xeon).", "r²SCAN+rVV10 single points in our DFT code, with a search for lower electronic states and Berry phases (95 atoms): 1,151 s on 16 vCPUs (AMD EPYC).", "r²SCAN single points in our DFT code, with a search for lower electronic states and Berry phases (95 atoms): 3,561 s on 8 vCPUs (Intel Xeon).", "PBEsol single points in our DFT code, with a search for lower electronic states and Berry phases (95 atoms): 2,897 s on 8 vCPUs (Intel Xeon).", "LDA single points in our DFT code, with a search for lower electronic states and Berry phases (95 atoms): 1,181 s on 8 vCPUs (Intel Xeon)."]}